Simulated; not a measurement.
{"formula": "Rb3Na2PbF9", "space_group": "P-3m1", "property": "effective masses", "method": {"name": "r²SCAN without spin–orbit coupling or phonons, as the bare bands' conductivity masses, averaged over each edge's carriers at 300 K", "program": "The DFT code and BoltzTraP2 26.3.1"}, "notes": ["A carrier's mass is the harmonic mean over directions.", "The distance to the next band is the least at one k-point, among the states within 0.1 eV of the edge.", "Values are capped at 50 mₑ. A heavier mass is only rough, and the interpolation's noise can make it far too light.", "The remaining notes are on the crystal's structure and ground state.", "The gap of a halide in r²SCAN is typically 25 to 35% too narrow, by our tests."], "caution": "Some of these results are doubtful; see the notes after them.", "structure": {"cell": {"a": 6.179, "c": 7.801}, "sites": [["Rb", "1a", 0, 0, 0], ["Rb", "2d", "1/3", "2/3", 0.2649], ["Na", "2d", "1/3", "2/3", 0.8402], ["Pb", "1b", 0, 0, 0.5], ["F", "3e", 0.5, 0, 0], ["F", "6i", 0.1575, 0.8425, 0.6549]], "relaxed_in": "r²SCAN", "starting_structure": "a calculated one from the Alexandria database"}, "values": {"electron_mass_mₑ": 1.6, "electron_masses_by_direction_mₑ": {"in the ab plane": 1.4, "along c": 2.3}, "electron_density_of_states_mass_mₑ": 1.5, "effective_density_of_conduction_states_at_300_K_per_cm3": 4.6e+19, "conduction_bottom_at": "Γ", "distance_to_the_next_conduction_band_eV": 4.84, "hole_mass_mₑ": 8.3, "hole_masses_by_direction_mₑ": {"in the ab plane": 5.5, "along c": "over 50"}, "hole_density_of_states_mass_mₑ": 18, "effective_density_of_valence_states_at_300_K_per_cm3": 1.9e+21, "valence_top_at": "A", "distance_to_the_next_valence_band_eV": 0.0}, "ground_state": {"method": "r²SCAN", "program": "dft", "energy_above_hull_meV_per_atom": 25, "magnetic_order": "none"}, "notes_on_the_results": {"notes": ["The valence band comes within 0.02 eV of its top at Γ too.", "Holes, whose edge lies at A: 5.52 mₑ in the ab plane and 6300 along c, with a harmonic mean of 8.28. Their band comes within 0.02 eV of that edge at Γ, where the gap counts as direct. Their density-of-states mass, with all bands and valleys, is 17.6 mₑ. Two bands meet at the edge, to within 5 meV.", "The gap of these bands, 2.06 eV, is well under HSE06's with spin–orbit coupling, 3.44, so their edges may be other states than the real ones, or have other shapes."], "on_the_method": {"known_error": "We have no test on bands as narrow as its holes', whose masses depend strongly on the functional, and whose real carriers often hop as small polarons."}}, "run_times": {"this_property": ["r²SCAN single point with band energies (15 atoms, 36 k-points, bands at 38 k-points): 13 s on 4 vCPUs (AMD EPYC).", "r²SCAN single point with band energies, 4 runs (15 atoms, 36 k-points): from 5 s (bands at 105 k-points) to 10 s (bands at 320 k-points) on 16 vCPUs (AMD EPYC), summing to 31 s.", "BoltzTraP2, band interpolation and Boltzmann transport (15 atoms, 6 bands, 332 irreducible k-points): 8 s on 4 vCPUs (Intel Xeon).", "Together these used 9.7 vCPU-minutes."]}}